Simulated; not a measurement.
{"formula": "SmYBr3", "space_group": "C2/m", "property": "effective masses", "method": {"name": "r²SCAN+rVV10 without spin–orbit coupling or phonons, as the bare bands' conductivity masses, averaged over each edge's carriers at 300 K", "program": "Our DFT code and BoltzTraP2 26.3.1"}, "notes": ["A carrier's mass is the harmonic mean over directions.", "The distance to the next band is the least at one k-point, among the states within 0.1 eV of the edge.", "Real 4f levels, which are left out, can lie within the gap, and then take the place of a band edge.", "Values are capped at 50 mₑ. A heavier mass is only rough, and the interpolation's noise can make it far too light.", "Coordinates of k are in the reciprocal axes of the conventional cell.", "The remaining notes are on the crystal's structure and ground state.", "Sm is calculated as trivalent, with its 4f electrons held in the core, so their moment and levels are left out. Its PAW file is pslibrary's, regenerated with an added f projector that was set by agreement with VASP.", "Sm's empty 4f level may really lie below the conduction band, and narrow the gap. Sm is really divalent in salts such as its diiodide, but is held trivalent here. This crystal's salt-forming anions can't take three electrons from each Sm, so it may really hold Sm²⁺, with another gap, volume and energy, or lie above a mixture that does."], "caution": "Some of these results are doubtful; see the notes after them.", "values": {"electron_mass_mₑ": 1.8, "electron_masses_by_direction_mₑ": {"along b": 0.96, "along c": 1.6, "normal to the bc plane": 33}, "electron_density_of_states_mass_mₑ": 4.5, "effective_density_of_conduction_states_at_300_K_per_cm3": 2.4e+20, "conduction_bottom_at": "near k = (0, 0.41, 0)", "distance_to_the_next_conduction_band_eV": 0.01, "hole_mass_mₑ": 3.3, "hole_masses_by_direction_mₑ": {"along b": 1.6, "along a": 3.6, "normal to the ab plane": "over 50"}, "hole_density_of_states_mass_mₑ": 6.9, "effective_density_of_valence_states_at_300_K_per_cm3": 4.5e+20, "valence_top_at": "near k = (0.05, 0.28, −0.07)", "distance_to_the_next_valence_band_eV": 0.15}, "structure": {"cell": {"a": 16.291, "b": 3.937, "c": 10.785, "beta": 119.04}, "sites": [["Sm", "4i", 0.1362, 0, 0.2887], ["Y", "4i", 0.4174, 0, 0.0484], ["Br", "4i", 0.0498, 0, 0.7357], ["Br", "4i", 0.2269, 0, 0.1159], ["Br", "4i", 0.3437, 0, 0.4869]], "relaxed_in": "r²SCAN+rVV10", "starting_structure": "a calculated one from the Alexandria database"}, "ground_state": {"method": "r²SCAN+rVV10", "program": "our DFT code", "energy_above_hull_meV_per_atom": 0, "magnetic_order_without_4f_moments": "none"}, "notes_on_the_results": {"notes": ["Holes, whose edge lies at a point near k = (0.05, 0.28, −0.07): 1.63 mₑ along b, 3.60 along a and 63 normal to the ab plane, with a harmonic mean of 3.31. Their density-of-states mass, with all bands and valleys, is 6.88 mₑ. At the edge's own wavevector, the next band lies 0.38 eV lower. Among the states within 0.1 eV of the edge, that vertical distance falls to about 0.15 eV.", "HSE06 puts the valence top near k = (0, 0.22, 0), so the holes' masses may differ from these.", "The remaining notes are on the crystal's structure and ground state.", "The crystal's strongest bonds, judged by their lengths, formed layers before its relaxation, and now form a three-dimensional network."], "on_the_method": {"known_error": "We have no test on bands as narrow as its holes', whose masses depend strongly on the functional, and whose real carriers often hop as small polarons."}}, "run_times": {"this_property": ["Our DFT code, r²SCAN+rVV10 single point with band energies, 6 runs (10 atoms, 81 k-points): from 13 s (bands at 271 k-points) to 32 s (bands at 320 k-points) on 16 vCPUs (Intel Xeon), summing to 1.9 min.", "Our DFT code, r²SCAN+rVV10 single point with band energies (10 atoms, 81 k-points, bands at 2 k-points): 14 s on 4 vCPUs (Intel Xeon).", "BoltzTraP2, band interpolation and Boltzmann transport (10 atoms, 5 bands, 627 irreducible k-points): 24 s on 4 vCPUs (Intel Xeon).", "Together these used 33 vCPU-minutes."]}}